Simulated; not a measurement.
{"formula": "Fe2NiSi", "space_group": "F-43m", "property": "magnetic moments under pressure", "method": {"name": "r²SCAN, from cells of slightly less and more volume with the shape and atoms relaxed, at 0 K", "program": "dft", "known_error": "In our tests of r²SCAN on three strongly magnetic metals, the net moment's fall with pressure was within 12% of the measured one in two of them, but three times too small in YFe₂, and in 29 crystals whose d ln m/d ln V was 1 or more, another meta-GGA found no magnetic order in half, and typically differed by a factor of two in the rest."}, "notes": ["The remaining notes are on the crystal's structure and ground state.", "r²SCAN puts the magnetic metals Cr, Fe and Co too low in energy beside many of their compounds, so one that has been made can seem unstable, most of all where that element is among its competing phases.", "r²SCAN can give a metal moments that are too large, or that the real one lacks, and can choose the wrong order."], "structure": {"cell": {"a": 5.624}, "sites": [["Fe", "4a", 0, 0, 0], ["Fe", "4c", 0.25, 0.25, 0.25], ["Ni", "4b", 0.5, 0.5, 0.5], ["Si", "4d", 0.75, 0.75, 0.75]], "relaxed_in": "r²SCAN", "starting_structure": "a calculated one from the Materials Cloud three-dimensional crystals database, as copied in the data set Massive Atomic Diversity"}, "values": {"log_moment_slope_with_log_volume": 0.57, "hydrostatic_bulk_modulus_GPa": 210}, "ground_state": {"method": "r²SCAN", "program": "dft", "energy_above_hull_meV_per_atom": 13, "magnetic_order": "ferromagnetic"}, "notes_on_the_results": {"notes": ["With 2% less and more volume (steps of 0.02 in ln V), and the shape and atoms relaxed, in the same magnetic order, the pressure changes by +4.39 and −3.99 GPa, which is a bulk modulus of 210 GPa.", "The integral of the spin density's size, which is 1.48 μB per atom, changes by −1.14% when squeezed and by +1.14% when stretched, so d ln m/d ln V is 0.57. The net moment changes by −0.049 and +0.049 μB per formula unit."]}, "run_times": {"this_property": ["r²SCAN relaxation in a fixed cell, 3 runs (4 atoms, 17×17×17 k-mesh, spin-polarised, 1 step): 9 s each on 16 vCPUs (AMD EPYC), summing to 27 s."]}}